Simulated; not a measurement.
{"material": "amorphous SiO₂/largely crystalline HfO₂ with an oxide layer of 75% Gd and 25% Ge", "family": "dipole layers between amorphous silica and largely crystalline hafnia", "design": {"dopant": "Ge", "codopant": "Gd", "share": 75}, "added_cations_1e14_per_cm2": {"Gd": 5.44, "Ge": 1.81}, "method": "Learned potentials made this structure. NEP89 quenched the two films, and PET-MAD relaxed them, and then, with every mass set to 25 u, melted the middle of the stack at 5000 K, held it at 3200 K for 4.5 ps, cooled it to 1400 K in 9 ps and then to 100 K, and relaxed it. r²SCAN in VASP at 420 eV (PAW, Γ point, dipole correction) then relaxed it for up to 12 steps, towards 0.12 eV/Å. Atoms tagged 0 stayed where the potentials put them, and those tagged 2 moved as one body. A threshold shift is the vacuum step of a blank, which is the same stack with a layer of HfO₂, less this stack's. The learned potential is poor for open 4f shells, so it melted Y in place of Gd, and only the DFT relaxation tells the two apart. There Gd is trivalent, with its 4f electrons held in the core, so their levels are left out of the gap. Our DFT code has no PAW file of Eu, Gd or Yb with 4f in the core, so VASP calculated these cells. The undoped ones are our DFT code's.", "check_against_measurements": "This method missed its check: for six elements, differences between mean shifts were 0.32 V off, where 0.25 was allowed and predicting no change gives 0.44. That supports a large change's direction, and not its size. The other quantities are unchecked. Measured with Gd alone, in other stacks: about −0.35 V from a cap of unknown dose, though +0.11 V without the gate's silicon overlayer (Caraveo-Frescas et al., Applied Physics Letters, 2012). No measured shift was compared for Ge.", "limits": "There is no silicon channel, gate metal or fixed charge, and the layer was put at the interface by hand. The potentials have no explicit long-range electrostatics. PET-MAD's energies favour large dipoles more than r²SCAN's do, so it probably exaggerates differences between layers. The slab's free faces can set its gap. The melt's height is fixed by an assumed volume for each oxide, which the added thickness mostly repeats.", "note": "This is one small glass. Its step scatters from glass to glass by 0.6 to 1.2 V, depending on the layer, so only the mean of many is a prediction. A state's shares are of its weight inside VASP's PAW spheres, and another division would give other shares.", "zero_of_the_shifts": "The blank only adds HfO₂ to HfO₂, which should shift nothing, yet its vacuum step lies 0.26 ± 0.05 V from that of the stack with no layer, for an unknown cause. So the zero of these shifts is unsure by about that much, and those from the blank were mostly more negative than the measured ones.", "threshold_shift_of_all_cells_V": {"mean": -0.382, "standard_error": 0.074, "cells": 127, "mean_from_the_stack_with_no_layer": -0.122}, "r2SCAN": {"vacuum_step_hafnia_less_silica_eV": -1.53, "slab_gap_eV": 3.973, "highest_filled_state_shares": {"O": 0.92, "Si": 0.0, "Hf": 0.0, "Ge": 0.0, "Gd": 0.07}, "lowest_empty_state_shares": {"O": 0.27, "Si": 0.0, "Hf": 0.52, "Ge": 0.18, "Gd": 0.03}, "threshold_shift_V": -0.029, "largest_force_left_eV_per_angstrom": 0.327, "dopants": {"Gd": {"effective_coordination_number": 5.24, "oxygen_bond_angstrom": 2.293, "share_of_its_oxygens_on_Si": 0.41, "share_of_its_oxygens_on_Hf": 0.67}, "Ge": {"effective_coordination_number": 4.43, "oxygen_bond_angstrom": 1.804, "share_of_its_oxygens_on_Si": 0.33, "share_of_its_oxygens_on_Hf": 0.56}}, "Si_O_Si_bridges": 40, "oxygens_on_one_Si": 16, "O_O_bonds": 0}, "structure_from_the_learned_potentials": {"cell_angstrom": [10.5, 10.5, 29.0], "elements": "O O Si O O O O Si Si O O Si O O O Si O O Si Si Si O O Si O O O Si O O Si Si O O O O O Si Si O O O Si Si O O Si O O Si O O O O O O O O O Si O Si Si O O O O Si Si O O Si O Hf O Hf O Hf Hf O O Hf Hf O O O O Hf O O O O O O O Hf O Hf O Hf O Hf O O Hf O O Hf O O O Hf O Hf O O O O O Hf O O O Hf O O O O Hf Hf O Hf Hf Hf O O O Hf O O O O O Hf O O O O O O Ge Gd Gd O Gd Gd O O O O Ge O Gd Gd O", "tags": "011101000101001110010010000011001100010010101110111010100001101011110111112211121121222211222112111112122111222222221111121112121221121222211222111111111111111111111", "positions_angstrom": [[2.293, 9.936, 7.126], [7.578, 0.669, 10.273], [5.601, 8.814, 13.945], [2.343, 5.579, 10.668], [10.026, 10.475, 7.331], [9.17, 7.046, 14.972], [7.614, 9.796, 6.022], [3.198, 8.731, 6.532], [0.568, 2.601, 8.599], [3.749, 1.444, 12.577], [9.346, 1.275, 5.234], [4.956, 0.56, 12.021], [1.461, 1.271, 8.607], [9.196, 4.045, 5.366], [6.824, 5.17, 14.057], [6.671, 5.707, 9.718], [0.881, 7.51, 11.748], [6.15, 9.936, 8.178], [1.002, 10.329, 8.026], [9.06, 3.865, 10.566], [3.392, 6.002, 7.408], [3.493, 7.612, 7.685], [8.719, 0.571, 12.802], [0.441, 7.893, 5.732], [5.853, 1.203, 6.216], [0.282, 7.858, 7.373], [1.754, 5.787, 7.474], [6.083, 5.442, 6.674], [7.242, 6.71, 10.925], [4.989, 0.3, 10.418], [0.398, 6.431, 8.183], [9.341, 2.633, 6.155], [7.93, 4.607, 9.68], [3.383, 3.239, 10.814], [2.081, 8.043, 5.46], [0.166, 2.857, 7.057], [4.703, 9.292, 6.05], [2.948, 4.326, 9.718], [6.062, 10.117, 6.562], [10.09, 9.16, 5.15], [5.739, 9.686, 15.281], [6.029, 2.026, 8.677], [4.429, 6.782, 15.719], [9.2, 10.286, 5.926], [0.946, 9.371, 9.405], [1.56, 3.772, 9.084], [0.41, 8.997, 10.892], [9.614, 5.577, 7.588], [3.924, 2.458, 15.42], [3.366, 3.039, 12.45], [9.835, 2.78, 9.635], [6.267, 6.156, 8.116], [4.245, 5.234, 15.444], [4.55, 5.86, 6.207], [0.958, 10.247, 11.847], [10.116, 6.56, 5.22], [7.469, 5.895, 5.9], [5.995, 3.833, 6.677], [8.076, 2.392, 7.135], [6.203, 0.564, 9.375], [4.853, 9.63, 12.761], [9.087, 5.544, 6.011], [7.79, 1.377, 11.734], [3.85, 4.76, 8.378], [9.337, 8.895, 11.096], [4.643, 7.472, 14.198], [5.342, 5.201, 10.468], [0.836, 6.052, 10.984], [6.465, 2.39, 7.159], [8.349, 2.912, 11.683], [0.122, 6.664, 9.68], [9.919, 8.416, 15.4], [6.48, 4.693, 20.127], [8.245, 0.896, 19.737], [4.638, 0.536, 21.84], [8.13, 1.797, 23.419], [7.907, 9.973, 18.322], [1.18, 6.061, 19.771], [5.511, 3.721, 14.889], [6.376, 2.948, 23.848], [8.295, 2.088, 17.981], [6.335, 8.585, 18.284], [9.876, 4.383, 22.317], [9.81, 9.915, 20.129], [4.637, 5.785, 21.835], [9.883, 0.507, 23.793], [1.127, 0.541, 21.836], [4.632, 7.045, 23.416], [6.322, 1.363, 12.424], [2.916, 7.024, 19.339], [9.886, 8.198, 23.846], [8.133, 8.513, 22.033], [4.635, 8.512, 22.028], [6.158, 9.646, 20.121], [8.51, 4.832, 18.046], [4.631, 1.798, 23.419], [6.445, 1.731, 20.034], [4.514, 5.857, 19.743], [6.13, 7.052, 19.509], [4.808, 0.81, 16.11], [5.759, 7.179, 16.644], [1.128, 1.798, 23.418], [4.245, 4.299, 18.386], [1.127, 3.265, 22.027], [1.129, 7.048, 23.413], [2.894, 10.004, 20.188], [3.064, 2.027, 19.903], [10.035, 3.394, 18.212], [6.387, 0.507, 23.791], [4.63, 3.259, 22.024], [2.88, 5.756, 23.778], [9.883, 9.635, 22.32], [8.126, 5.791, 21.836], [2.879, 4.378, 22.314], [8.127, 3.264, 22.029], [1.122, 5.788, 21.833], [4.51, 9.563, 17.945], [2.766, 4.615, 20.297], [0.524, 8.172, 16.599], [9.696, 8.896, 18.249], [10.129, 2.955, 16.266], [2.88, 8.195, 23.844], [10.081, 1.981, 19.74], [4.688, 0.553, 19.702], [9.862, 4.748, 20.185], [6.381, 5.756, 23.792], [6.909, 8.111, 13.339], [6.38, 8.197, 23.85], [2.558, 9.104, 17.231], [6.386, 9.631, 22.322], [8.138, 0.54, 21.838], [1.316, 0.809, 19.729], [8.221, 6.004, 19.624], [6.379, 4.382, 22.319], [3.145, 7.475, 16.363], [9.878, 2.949, 23.846], [2.88, 0.506, 23.787], [8.132, 7.045, 23.42], [2.879, 2.947, 23.844], [0.988, 10.017, 18.219], [8.113, 7.452, 17.961], [1.132, 8.515, 22.022], [9.877, 5.757, 23.788], [2.883, 9.631, 22.319], [4.982, 1.566, 17.929], [6.503, 1.845, 15.398], [1.609, 2.282, 17.96], [10.24, 8.913, 13.865], [4.604, 3.979, 12.988], [2.832, 0.073, 15.991], [2.717, 3.456, 18.815], [8.624, 1.344, 15.83], [8.714, 7.434, 12.479], [2.045, 3.211, 13.344], [7.632, 5.976, 16.112], [5.582, 5.974, 12.48], [10.122, 4.958, 11.383], [0.141, 1.038, 14.532], [10.101, 7.259, 19.451], [6.487, 4.249, 16.528], [10.364, 0.036, 13.168], [9.088, 9.616, 16.155], [1.697, 2.327, 15.324], [6.367, 3.271, 18.403], [1.28, 4.678, 18.307]]}, "structure_after_r2SCAN": {"cell_angstrom": [10.5, 10.5, 29.0], "elements": "O O Si O O O O Si Si O O Si O O O Si O O Si Si Si O O Si O O O Si O O Si Si O O O O O Si Si O O O Si Si O O Si O O Si O O O O O O O O O Si O Si Si O O O O Si Si O O Si O Hf O Hf O Hf Hf O O Hf Hf O O O O Hf O O O O O O O Hf O Hf O Hf O Hf O O Hf O O Hf O O O Hf O Hf O O O O O Hf O O O Hf O O O O Hf Hf O Hf Hf Hf O O O Hf O O O O O Hf O O O O O O Ge Gd Gd O Gd Gd O O O O Ge O Gd Gd O", "tags": "011101000101001110010010000011001100010010101110111010100001101011110111112211121121222211222112111112122111222222221111121112121221121222211222111111111111111111111", "positions_angstrom": [[2.293, 9.936, 7.126], [7.642, 0.711, 10.22], [5.762, 8.873, 14.108], [2.466, 5.436, 10.77], [10.026, 10.475, 7.331], [9.289, 6.735, 14.813], [7.614, 9.796, 6.022], [3.198, 8.731, 6.532], [0.568, 2.601, 8.599], [3.725, 1.272, 12.531], [9.346, 1.275, 5.234], [5.092, 0.641, 11.996], [1.461, 1.271, 8.607], [9.196, 4.045, 5.366], [6.562, 5.153, 13.628], [6.59, 5.723, 9.74], [1.175, 7.556, 11.65], [6.15, 9.936, 8.178], [1.002, 10.329, 8.026], [9.149, 3.948, 10.621], [3.392, 6.002, 7.408], [3.493, 7.612, 7.685], [8.531, 0.462, 12.744], [0.441, 7.893, 5.732], [5.853, 1.203, 6.216], [0.282, 7.858, 7.373], [1.754, 5.787, 7.474], [6.083, 5.442, 6.674], [6.839, 6.872, 10.914], [5.071, 0.216, 10.432], [0.398, 6.431, 8.183], [9.341, 2.633, 6.155], [8.0, 4.814, 9.877], [3.303, 2.947, 10.6], [2.081, 8.043, 5.46], [0.166, 2.857, 7.057], [4.703, 9.292, 6.05], [2.971, 4.222, 9.678], [6.062, 10.117, 6.562], [10.09, 9.16, 5.15], [5.748, 9.682, 15.537], [6.029, 2.026, 8.677], [4.123, 6.905, 15.387], [9.2, 10.286, 5.926], [0.946, 9.358, 9.386], [1.534, 3.815, 9.046], [0.44, 8.935, 10.872], [9.614, 5.577, 7.588], [3.626, 2.558, 15.185], [3.141, 2.789, 12.233], [9.827, 2.877, 9.606], [6.267, 6.156, 8.116], [4.016, 5.431, 14.8], [4.55, 5.86, 6.207], [0.79, 10.271, 11.797], [10.116, 6.56, 5.22], [7.469, 5.895, 5.9], [5.995, 3.833, 6.677], [8.076, 2.392, 7.135], [6.24, 0.562, 9.363], [5.43, 9.852, 12.889], [9.087, 5.544, 6.011], [7.815, 1.46, 11.666], [3.85, 4.76, 8.378], [9.38, 8.617, 11.056], [4.534, 7.78, 14.009], [5.312, 4.985, 10.376], [0.978, 6.054, 11.025], [6.465, 2.39, 7.159], [8.53, 2.921, 11.723], [0.25, 6.574, 9.697], [9.856, 8.194, 15.23], [6.062, 5.067, 19.732], [7.777, 1.074, 19.325], [4.276, 0.84, 21.409], [7.768, 2.102, 22.988], [7.641, 10.3, 17.707], [0.779, 6.296, 19.342], [5.261, 3.669, 14.538], [6.014, 3.253, 23.417], [7.865, 2.35, 17.694], [6.056, 8.851, 17.724], [9.514, 4.687, 21.886], [9.369, 10.144, 19.729], [4.276, 6.09, 21.403], [9.521, 0.811, 23.362], [0.765, 0.845, 21.404], [4.27, 7.349, 22.985], [6.299, 1.73, 12.199], [2.483, 7.368, 18.847], [9.524, 8.502, 23.415], [7.772, 8.818, 21.602], [4.273, 8.816, 21.596], [6.03, 10.034, 19.654], [8.103, 5.052, 17.695], [4.269, 2.102, 22.988], [6.043, 2.042, 19.71], [4.161, 6.214, 19.308], [5.693, 7.44, 19.1], [4.435, 0.876, 15.886], [5.395, 7.177, 16.42], [0.766, 2.102, 22.987], [3.861, 4.634, 17.959], [0.765, 3.569, 21.595], [0.768, 7.353, 22.982], [2.536, 10.271, 19.758], [2.722, 2.318, 19.523], [9.604, 3.595, 17.841], [6.025, 0.811, 23.36], [4.268, 3.564, 21.593], [2.518, 6.06, 23.347], [9.521, 9.939, 21.888], [7.764, 6.095, 21.404], [2.517, 4.683, 21.883], [7.766, 3.568, 21.597], [0.76, 6.093, 21.402], [4.207, 9.757, 17.718], [2.411, 4.954, 19.877], [0.334, 8.097, 16.566], [9.39, 9.08, 17.923], [9.706, 3.01, 15.963], [2.518, 8.5, 23.413], [9.718, 2.181, 19.32], [4.362, 0.79, 19.324], [9.504, 5.0, 19.777], [6.019, 6.06, 23.361], [7.087, 8.019, 13.859], [6.018, 8.501, 23.418], [2.266, 9.101, 17.153], [6.024, 9.935, 21.891], [7.776, 0.844, 21.406], [0.972, 1.103, 19.291], [7.852, 6.279, 19.233], [6.017, 4.686, 21.887], [2.846, 7.61, 16.022], [9.516, 3.254, 23.415], [2.518, 0.81, 23.355], [7.77, 7.35, 22.989], [2.517, 3.251, 23.413], [0.638, 10.237, 17.844], [7.774, 7.677, 17.652], [0.771, 8.819, 21.591], [9.515, 6.061, 23.357], [2.522, 9.935, 21.888], [4.612, 1.791, 17.591], [6.15, 1.827, 15.061], [1.273, 2.501, 17.592], [10.222, 8.724, 13.719], [4.255, 3.867, 12.744], [2.581, 0.057, 15.826], [2.356, 3.743, 18.424], [8.241, 1.223, 15.698], [8.523, 7.198, 12.397], [1.741, 2.926, 12.986], [7.308, 6.114, 15.636], [5.024, 5.928, 12.313], [10.205, 5.028, 11.472], [-0.116, 0.895, 14.513], [9.698, 7.492, 19.187], [6.159, 4.356, 16.1], [10.182, -0.099, 13.134], [8.903, 9.392, 15.832], [1.334, 2.362, 15.108], [5.972, 3.564, 18.072], [0.881, 4.889, 17.912]]}, "run_times": ["melt and quench of 2 cells with the learned potential PET-MAD, 64 runs (165 atoms): 3,140 to 6,475 s each on 4 vCPUs (AMD EPYC, Intel Xeon).", "r²SCAN relaxation in VASP, 128 runs (165 atoms): 1,196 to 7,557 s each on 16 vCPUs (AMD EPYC, Intel Xeon).", "HSE06 single point in VASP, 4 runs (165 atoms): 1,632 to 2,377 s each on 16 vCPUs (AMD EPYC)."]}